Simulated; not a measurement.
{"formula": "La2Mg3SiP6", "space_group": "Pnma", "property": "spin–orbit splittings at the band edges", "method": {"name": "r²SCAN with spin–orbit coupling", "program": "dft", "known_error": "In our tests on 11 semiconductors with no atom heavier than tellurium, r²SCAN's split-off energies were typically 5% under the measured ones (in Carrier and Wei, arXiv:cond-mat/0403409), while its gaps are usually too narrow, and its spin splittings have had only one test against measurement (Sakano et al., arXiv:1205.3005)."}, "notes": ["The bands, and so the gap, were made self-consistent with spin–orbit coupling, with no atom moved.", "The crystal has an inversion, which with time reversal keeps every level twofold, so no band's spins are split.", "Coordinates of k are in the reciprocal axes of the conventional cell."], "caution": "The crystal's structure or ground state is in some doubt; see the notes after the results.", "values": {"r²SCAN_gap_without_the_coupling_eV": 0.42, "r²SCAN_gap_with_the_coupling_eV": 0.42, "valence_top_at": "near k = (0, 0.12, 0.33)", "conduction_bottom_at": "near k = (0, 0, 0.42)", "valence_spin_splitting_meV": 0, "valence_spin_splitting_coefficient_α_eV_Å": 0, "conduction_spin_splitting_meV": 0, "conduction_spin_splitting_coefficient_α_eV_Å": 0}, "structure": {"cell": {"a": 11.455, "b": 8.236, "c": 10.75}, "sites": [["La", "8d", 0.0526, 0.004, 0.1782], ["Mg", "4c", 0.1018, 0.25, 0.6066], ["Mg", "8d", 0.2474, 0.5069, 0.921], ["Si", "4c", 0.4037, 0.25, 0.088], ["P", "4c", 0.0884, 0.25, 0.9531], ["P", "4c", 0.0993, 0.25, 0.3696], ["P", "4c", 0.3765, 0.25, 0.8759], ["P", "4c", 0.4095, 0.25, 0.4665], ["P", "8d", 0.1803, 0.5255, 0.67]], "relaxed_in": "r²SCAN", "starting_structure": "a calculated one from the Open Quantum Materials Database"}, "ground_state": {"method": "r²SCAN", "program": "dft", "energy_above_hull_meV_per_atom": 0, "magnetic_order": "none"}, "notes_on_the_results": {"notes": ["Without the coupling, neither edge is a threefold level that lies clear of the other bands, so no split-off energy is given.", "The remaining notes are on the crystal's structure and ground state.", "In r²SCAN, a gap as narrow as this crystal's is often half the real one, or less."]}, "run_times": {"this_property": ["r²SCAN+SOC single point with band energies (48 atoms, 16 k-points, with a search for the band edges over many further k-points): 1.9 min on 16 vCPUs (Intel Xeon)."]}}